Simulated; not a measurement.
{"formula": "CuNi2Ge4O12", "space_group": "P-1", "property": "altermagnetism and spin splitting", "method": {"name": "r²SCAN+U (U = 3 eV on Cu and 2.4 eV on Ni)", "program": "dft", "known_error": "Its classing of a given order agreed with a second analysis for all 137 antiferromagnets in our tests, so it is as sure as the calculated order and structure."}, "notes": ["The remaining notes are on the crystal's structure and ground state.", "In our tests on ten oxides and oxychlorides of divalent Cu, the gap in r²SCAN with a U missed measured ones by 0.4 eV on average, and was from 1.0 too narrow to 0.4 too wide.", "r²SCAN+U can choose the wrong magnetic order, or give one to a crystal that really has none.", "Where Cu is beyond divalent, the gap and the moments can be false: r²SCAN with a U gave both to LaCuO₃, whose films are paramagnetic metals (Wang et al., arXiv:2504.07369, 2025)."], "structure": {"cell": {"a": 4.616, "b": 7.15, "c": 7.04, "alpha": 109.66, "beta": 99.87, "gamma": 91.91}, "sites": [["Cu", "1a", 0, 0, 0], ["Ni", "2i", 0.0333, 0.4255, 0.1753], ["Ge", "2i", 0.398, 0.7634, 0.6201], ["Ge", "2i", 0.4612, 0.2333, 0.8216], ["O", "2i", 0.1917, 0.5482, 0.6185], ["O", "2i", 0.2118, 0.3977, 0.9326], ["O", "2i", 0.245, 0.215, 0.2388], ["O", "2i", 0.2594, -0.0011, 0.6771], ["O", "2i", 0.2729, 0.8063, 0.9921], ["O", "2i", 0.3604, 0.6823, 0.3442]], "relaxed_in": "r²SCAN+U (U = 3 eV on Cu and 2.4 eV on Ni)", "starting_structure": "a calculated one from the Open Quantum Materials Database"}, "values": {"is_altermagnet": false, "largest_spin_moment_within_a_sphere_μB": 1.43}, "ground_state": {"method": "r²SCAN+U", "program": "dft", "energy_above_hull_meV_per_atom": 155, "magnetic_order": "antiferromagnetic"}, "notes_on_the_results": {"notes": ["In the calculated order, spins are parallel out to 4.40 Å, and opposed in all of the Cu–Cu pairs at 4.62 Å and in all of the Ni–Ni pairs at 4.62 Å. The real crystal's pattern can be another.", "It isn't an altermagnet, since a translation takes one spin's atoms to the other's, which makes the two spins' bands the same at every k-point. None of the orders that were searched is one."]}}